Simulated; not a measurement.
{"material": "Pm-3m CuAu₃(111) on P6₃/mmc La(0001)", "family": "joints between two conductors", "design": {"substrate": "La", "film": "CuAu3", "fit": 1}, "method": "One abrupt interface between two stoichiometric slabs in vacuum, at 0 K, with the film strained to the substrate. Indices are on the axes of each space group's standard setting. Each crystal was relaxed beforehand in r²SCAN+rVV10 in VASP. The learned potential PET-MAD ranked its faces and endings, and with D3 chose the arrangement, and but for magnetic metals and some other magnets set the film's thinning and inner displacements and each slab's far face, which DFT holds as they are. r²SCAN+rVV10 in our DFT code (PAW, 480 eV, dipole correction) relaxed up to 6 Å on each side of the interface, and the same atoms of each slab alone, for up to three pairs of endings. The values are those of the pair with the highest work of separation less the cost of its two cuts, which is the potential's less what the bare slabs gain in DFT.", "check_against_measurements": {"summary": "The works were compared with published values for 30 pairs. The 6 pairs of solid elements, whose values rest on estimated surface energies, were 0.27 J/m² off (root mean square), but the 24 of a metal on a carbide, nitride or boride, mostly measured as liquid drops and then raised by 28% (the median by which the solid metals' calculated surface energies exceed their liquids' measured surface tensions), were 1.3 J/m² too high on average, and their differences hardly beat predicting none (1.15 against 1.26 J/m²). The work functions of 41 faces, nearly all of elements, were 0.31 eV off, and 0.11 eV too low on average. Works between other compounds, and the distance, are unchecked. About a fifth of the library was added after this comparison: most of its magnets, ordered alloys and semimetals, every crystal of over 24 atoms, and those with Pr, Nd or a noble gas.", "properties": {"work of separation": {"bar": "missed, with an error in a change of 1.18 J/m², against a bar of 0.45 and 1.44 for predicting no change", "least_change_taken_as_resolved": "1.45 J/m²"}, "contact potential": {"bar": "missed, with an error in a change of 0.41 eV, against a bar of 0.30 and 0.82 for predicting no change", "least_change_taken_as_resolved": "0.45 eV"}}}, "warnings": ["Nothing tests how far the two crystals would react in time, or whether this interface could be grown. Other faces, endings or oxygen contents can give very different values."], "caution": "Some of these results are doubtful; see the notes after them.", "substrate": {"formula": "La", "space_group": "P6_3/mmc", "lattice_lengths_A": [3.75, 3.75, 11.956], "face": "(0001)", "cells_in_the_ending": 1, "outer_planes_before_relaxing": "La, La at 3.0 Å", "bare_work_function_eV": 3.35}, "film": {"formula": "CuAu3", "space_group": "Pm-3m", "lattice_lengths_A": [3.999, 3.999, 3.999], "face": "(111)", "cells_in_the_ending": 1, "outer_planes_before_relaxing": "CuAu₃, CuAu₃ at 2.3 Å", "on_the_relaxed_bare_face": "each element's outermost atom lies at a depth of 0.0 Å for Au and 0.2 Å for Cu", "note": "The lattice lengths are the unstrained crystal's, and the bare levels the strained film's.", "bare_work_function_eV": 5.13}, "fit": "3 cells of CuAu₃(111) on 7 of La(0001), with [11-2] along [5-4-10], in 85.3 Å² and 88 atoms; the film is strained by +1.3% and +1.3% in the plane and −1.2% along its normal", "values": {"work_of_separation_J_per_m2": 2.81, "shortest_distance_across_A": 2.78, "contact_potential_eV": 1.78}, "standard_errors": {}, "definitions": {"work_of_separation_J_per_m2": "The energy to part the interface into two relaxed slabs, with the film still strained.", "shortest_distance_across_A": "The shortest distance between an atom of the substrate and one of the film.", "contact_potential_eV": "The film's work function less the substrate's, on the bare faces that join."}, "search": ["the learned potential PET-MAD, with D3's dispersion, relaxed 32 placings, and has a work of separation of 2.92 J/m² for this one", "La ends, before relaxing and in one cell of its face, in La, La at 3.0 Å", "CuAu₃ ends, before relaxing and in one cell of its face, in CuAu₃, CuAu₃ at 2.3 Å"], "other_endings": [], "bonding": "shortest distance across 2.78 Å (Cu–La, the film's atom first); contacts within 1.17 times their covalent radii and 0.7 Å of both atoms' shortest: Cu–La 5.9 per nm² at 2.78–3.37 Å, Au–La 31.7 per nm² at 2.95–3.61 Å", "structure": {"cell_A": [[-1.875, 9.743, 0.0], [-7.501, -6.496, 0.0], [0.0, 0.0, 33.6]], "symbols": "La La La La La La La La La La La La La La La La La La La La La La La La La La La La Cu Au Au Au Cu Au Au Au Cu Au Au Au Cu Au Au Au Cu Au Au Au Cu Au Au Au Cu Au Au Au Cu Au Au Au Cu Au Au Au Cu Au Au Au Cu Au Au Au Cu Au Au Au Cu Au Au Au Cu Au Au Au Cu Au Au Au", "substrate_atoms": 28, "positions_from_the_learned_potential_A": [[-5.62, -1.09, 6.57], [-5.61, -3.26, 9.34], [-5.51, 5.6, 11.95], [-8.22, 3.97, 14.59], [-7.5, 2.16, 6.57], [-7.49, -0.01, 9.34], [-5.58, -0.93, 12.41], [-7.93, -2.76, 15.57], [-3.75, 2.16, 6.57], [-3.74, -0.01, 9.34], [-1.7, -0.93, 12.37], [-4.04, -2.67, 14.87], [-5.62, 5.41, 6.57], [-5.61, 3.24, 9.34], [-3.57, 2.39, 12.46], [-6.34, 0.62, 15.07], [-7.5, -4.34, 6.57], [-9.36, 3.24, 9.34], [-7.25, 2.24, 12.15], [-2.35, 7.81, 16.32], [-1.87, 5.41, 6.57], [-1.86, 3.24, 9.34], [-7.45, -4.04, 12.23], [-2.7, 0.7, 15.0], [-1.87, -1.09, 6.57], [-3.74, 6.48, 9.34], [-1.99, 5.84, 12.85], [-4.58, 3.94, 15.44], [-2.21, 0.06, 26.86], [-5.98, -3.21, 27.03], [-3.13, -2.65, 27.03], [-5.04, -0.45, 27.03], [-5.35, 1.14, 24.72], [-3.48, -1.03, 24.7], [-6.27, -1.57, 24.7], [-2.53, 1.69, 24.7], [-4.72, -2.11, 22.43], [-0.97, 1.14, 22.43], [-3.78, 0.6, 22.43], [-1.91, -1.56, 22.43], [-2.13, 0.06, 20.22], [-5.89, -3.19, 20.08], [-3.12, -2.6, 20.1], [-5.04, -0.52, 20.06], [-5.13, 1.17, 17.94], [-2.8, -0.7, 17.81], [-0.37, 1.01, 17.36], [-2.77, 2.27, 17.58], [-5.96, 4.39, 26.86], [-2.23, 7.62, 27.03], [-6.88, 1.68, 27.03], [-6.92, -5.87, 27.03], [-7.23, -4.27, 24.72], [-7.23, 3.3, 24.7], [-0.64, -0.49, 24.7], [-4.41, -3.72, 24.7], [-8.47, 2.23, 22.43], [-4.72, 5.47, 22.43], [-5.66, -4.81, 22.43], [-5.66, 2.77, 22.43], [-6.16, 4.48, 20.39], [-2.2, 7.69, 19.95], [-6.89, 1.78, 20.11], [-6.91, -5.92, 20.01], [-7.6, -2.54, 18.31], [-7.18, 2.74, 17.21], [-4.94, 3.95, 18.34], [-5.39, -4.18, 17.25], [-7.84, -1.02, 26.86], [-4.11, 2.21, 27.03], [-1.25, 2.76, 27.03], [-3.17, 4.96, 27.03], [-3.48, 6.56, 24.72], [-1.6, 4.39, 24.7], [-4.4, 3.84, 24.7], [-8.16, 0.61, 24.7], [-2.84, 3.31, 22.43], [-6.59, 0.06, 22.43], [-1.91, 6.01, 22.43], [-7.53, -2.65, 22.43], [-7.84, -1.06, 20.34], [-4.02, 2.14, 20.19], [-1.3, 2.69, 20.12], [-3.06, 4.95, 20.16], [-4.79, 6.43, 17.63], [-2.45, 5.09, 17.41], [-5.42, -1.39, 17.25], [-7.66, 0.08, 18.02]], "relaxed_positions_A": [[-5.62, -1.09, 6.57], [-5.61, -3.26, 9.34], [-5.39, 5.78, 12.22], [-7.64, 4.42, 14.79], [-7.5, 2.16, 6.57], [-7.49, -0.01, 9.34], [-5.49, -0.82, 12.5], [-7.42, -2.34, 15.84], [-3.75, 2.16, 6.57], [-3.74, -0.01, 9.34], [-1.58, -0.83, 12.45], [-3.64, -2.07, 15.13], [-5.62, 5.41, 6.57], [-5.61, 3.24, 9.34], [-3.72, 2.57, 12.44], [-5.81, 1.05, 15.35], [-7.5, -4.34, 6.57], [-9.36, 3.24, 9.34], [-7.38, 2.41, 12.34], [-1.93, 8.24, 16.36], [-1.87, 5.41, 6.57], [-1.86, 3.24, 9.34], [-7.4, -3.84, 12.32], [-2.14, 1.28, 15.13], [-1.87, -1.09, 6.57], [-3.74, 6.48, 9.34], [-1.81, 5.82, 12.87], [-4.13, 4.42, 15.58], [-1.75, 0.56, 27.04], [-5.52, -2.71, 27.21], [-2.66, -2.15, 27.22], [-4.57, 0.04, 27.21], [-4.88, 1.64, 24.91], [-3.01, -0.53, 24.88], [-5.8, -1.07, 24.88], [-2.06, 2.19, 24.88], [-4.25, -1.61, 22.62], [-0.5, 1.64, 22.62], [-3.31, 1.1, 22.62], [-1.44, -1.07, 22.62], [-1.69, 0.52, 20.4], [-5.46, -2.71, 20.26], [-2.66, -2.12, 20.3], [-4.56, -0.04, 20.31], [-4.71, 1.63, 18.2], [-2.38, -0.22, 17.93], [0.07, 1.4, 17.56], [-2.35, 2.72, 17.75], [-5.5, 4.89, 27.04], [-1.77, 8.12, 27.21], [-6.41, 2.18, 27.22], [-6.45, -5.37, 27.21], [-6.76, -3.77, 24.91], [-6.76, 3.8, 24.88], [-0.18, 0.01, 24.88], [-3.94, -3.22, 24.88], [-8.0, 2.72, 22.62], [-4.25, 5.97, 22.62], [-5.19, -4.31, 22.62], [-5.19, 3.26, 22.62], [-5.68, 5.01, 20.58], [-1.74, 8.19, 20.15], [-6.43, 2.3, 20.31], [-6.46, -5.42, 20.22], [-7.24, -1.95, 18.59], [-6.76, 3.19, 17.43], [-4.5, 4.42, 18.51], [-4.93, -3.75, 17.43], [-7.37, -0.52, 27.04], [-3.64, 2.7, 27.21], [-0.78, 3.26, 27.22], [-2.7, 5.46, 27.21], [-3.01, 7.05, 24.91], [-1.13, 4.88, 24.88], [-3.93, 4.34, 24.88], [-7.69, 1.11, 24.88], [-2.37, 3.81, 22.62], [-6.13, 0.56, 22.62], [-1.44, 6.51, 22.62], [-7.06, -2.15, 22.62], [-7.39, -0.5, 20.57], [-3.56, 2.65, 20.4], [-0.86, 3.16, 20.32], [-2.6, 5.46, 20.33], [-4.35, 6.92, 17.83], [-2.02, 5.55, 17.55], [-5.02, -0.97, 17.62], [-7.28, 0.62, 18.22]], "largest_force_eV_per_A": 0.06}, "notes_on_the_results": {"warnings": ["The joined cell has rearranged, moving an atom of La in La by 2.4 Å and an atom of Cu in CuAu₃ by 2.0 Å, and another search could end elsewhere.", "In the joined cell, through much of the slab of La, some distances between neighbours have changed by about 0.3 Å beyond any strain, so it may no longer have the structure that is named."]}, "run_times": ["structure search with the learned potential PET-MAD and D3 (88 atoms): 327 s on 16 vCPUs (AMD EPYC).", "r²SCAN+rVV10 relaxation of a slab in our DFT code (88 atoms): 3,489 s on 16 vCPUs (AMD EPYC).", "r²SCAN+rVV10 relaxation of a slab in our DFT code, 2 runs (28 to 88 atoms): 144 to 1,171 s each on 16 vCPUs (AMD EPYC, Intel Xeon).", "r²SCAN+rVV10 single point of a slab in our DFT code, 2 runs (28 to 88 atoms): 123 to 1,578 s each on 16 vCPUs (Intel Xeon).", "r²SCAN+rVV10 relaxation of a slab in our DFT code (60 atoms): 38 s on 16 vCPUs (AMD EPYC).", "r²SCAN+rVV10 single point of a slab in our DFT code (60 atoms): 78 s on 16 vCPUs (Intel Xeon)."]}